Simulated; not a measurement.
{"formula": "TiTa2Si6", "space_group": "C222", "property": "relaxed structure and formation energy", "method": {"name": "r²SCAN", "program": "dft", "known_error": "On alloys and other crystals with few anions or none in our tests, it missed measured formation enthalpies by 0.05 eV per atom and volumes by 1.5% on average. Its competing phases and elements may have used one too. Put on one zero, their energies agreed within 0.13 meV per atom in nine of ten, but about one magnetic run in fifty ended in another state."}, "notes": ["A learned potential took the relaxation's first steps, and DFT finished it. No distortion of lower symmetry was looked for, except any that an order of spins or orbitals brings, so the crystal may be unstable against one.", "The values with spin–orbit coupling rest on a further run, with no atom moved. All the others leave it out.", "The hull is built from a list of measured and predicted phases of these elements, in the same method. Most of those were relaxed by a learned potential and then loosely by DFT, which in a few left the potential's cell as it was.", "In our tests the cohesive energies of 22 transition metals missed by 0.4 eV per atom on average, and a compound carries its elements' errors in proportion.", "The states at the Fermi level are averaged over about 0.1 eV.", "A label such as Si1 counts that element's sites, in the structure's order.", "The formation energy is relative to ω-Ti (lower in r²SCAN than its usual form), bcc Ta and diamond Si.", "The TiSi₂ in the mixture lies 23 meV per atom below its usual form, which is in space group Fddd (COD 1532210).", "Our list of phases has no other structure of this formula, so none was compared."], "structure": {"cell": {"a": 4.745, "b": 8.251, "c": 6.556}, "sites": [["Ti", "2a", 0, 0, 0], ["Ta", "4k", 0.25, 0.25, 0.6659], ["Si", "4g", 0, 0.3441, 0], ["Si", "8l", 0.2438, 0.4205, 0.3307]], "relaxed_in": "r²SCAN", "before_relaxation": {"source": "a calculated one from the Alexandria database", "space_group": "C222", "cell": {"a": 4.766, "b": 8.286, "c": 6.6}, "sites": [["Ti", "2a", 0, 0, 0], ["Ta", "4k", 0.25, 0.25, 0.666], ["Si", "4g", 0, 0.3432, 0], ["Si", "8l", 0.2449, 0.4202, 0.3305]]}}, "values": {"formation_energy_eV_per_atom": -0.497, "energy_above_hull_meV_per_atom": 0, "cohesive_energy_eV_per_atom": 5.9, "band_gap_eV": 0.0, "states_at_fermi_level_per_eV_per_atom": 0.21, "unenhanced_sommerfeld_coefficient_mJ_per_K2_per_mol_of_atoms": 0.49, "density_g_per_cm3": 7.48, "volume_Å3_per_atom": 14.26, "magnetic_order": "none", "formation_energy_with_spin_orbit_eV_per_atom": -0.495, "band_gap_with_spin_orbit_eV": 0.0, "states_at_fermi_level_with_spin_orbit_per_eV_per_atom": 0.21, "dimensions_of_bonding": 3, "is_polar": false, "nearest_neighbours_Å": {"Si–Si": 2.54, "Ti–Si": 2.57, "Ta–Si": 2.61}, "neighbours": {"Ti": "10 Si (4 at 2.57, 4 at 2.70 and 2 at 2.84 Å) and 4 Ta at 3.23 Å", "Ta": "10 Si at 2.61 to 2.78 Å, 2 Ta at 3.22 Å and 2 Ti at 3.23 Å", "Si1": "5 Si (2 at 2.54, 1 at 2.57 and 2 at 2.84 Å), 2 Ta at 2.61 Å and 3 Ti (2 at 2.70 and 1 at 2.84 Å)", "Si2": "5 Si at 2.54 to 2.81 Å, 1 Ti at 2.57 Å and 4 Ta at 2.61 to 2.78 Å"}, "lowest_mixture_of_other_formulas": [{"formula": "TaSi2", "space_group": "P6_422", "share_of_atoms": 0.667, "formation_energy_eV_per_atom": -0.46, "structure_is_from": "the Materials Project"}, {"formula": "TiSi2", "space_group": "Cmcm", "share_of_atoms": 0.333, "formation_energy_eV_per_atom": -0.547, "structure_is_from": "the Materials Project"}], "energy_above_that_mixture_meV_per_atom": -8}, "notes_on_the_results": {"notes": ["The relaxed crystal is itself among the listed phases, one from Alexandria.", "No lower state came from starting with parallel or opposed spins."]}, "run_times": {"relaxation_and_ground_state": ["The learned potential PET-MAD, first guess at the structure, which DFT may not use (9 atoms): 10 s on 4 vCPUs (AMD EPYC).", "r²SCAN single point, 8 runs (9 atoms): from 8 s (300 k-points, light settings) to 24 s (756 k-points) on 4 vCPUs (AMD EPYC), summing to 2.0 min.", "r²SCAN single point, 4 runs (18 atoms, spin-polarised, light settings): from 13 s (120 k-points) to 19 s (144 k-points) on 16 vCPUs (AMD EPYC), summing to 66 s.", "r²SCAN relaxation (9 atoms, 320 k-points, 6 steps): 9 s on 16 vCPUs (AMD EPYC).", "r²SCAN single point with band energies (9 atoms, 400 k-points, bands at 301 k-points): 14 s on 16 vCPUs (AMD EPYC).", "r²SCAN single point with density of states (9 atoms, 180 k-points, 1,440-point k-mesh for the density of states): 8 s on 16 vCPUs (AMD EPYC).", "r²SCAN+SOC single point with density of states (9 atoms, 180 k-points, 1,440-point k-mesh for the density of states): 30 s on 16 vCPUs (AMD EPYC).", "Together these used 42 vCPU-minutes."]}}